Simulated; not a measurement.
{"formula": "Ta4SnC2As", "space_group": "P-6m2", "property": "orbital make-up of the electronic states", "method": {"name": "r²SCAN, with Löwdin's projections of the states", "program": "our DFT code", "known_error": "In our tests on 61 crystals, our DFT code and VASP agreed within 0.05 eV on a centre and 1 point on a share nine times in ten, but another choice of orbitals often changes a share by 10 to 60% of itself, and typically moves a centre by 0.1 eV, or by 0.3 for an early metal's d and 0.7 for a metal's p."}, "notes": ["Our DFT code projects the states on free atoms' orbitals, made orthogonal by Löwdin's method, and our own script averages over energy, so counts and shares are approximate.", "A shell's centre is the mean energy of the middle 80% of its filled states, over all its element's atoms, and its marks are the means around their 10% and 90% points. Its count includes its share of the bonds, so a formally empty shell has one too.", "Energies are from the Fermi level, and states are counted down to −17 eV. A shell may have gaps between its marks, so its centre is a mean and needn't be a level. Weight in a distant band can pull a mark far out, and the centre too.", "Densities of states are of both spins, and are converged to about 5%, except beside narrow peaks and in dips. Those at the Fermi level are averaged over about 0.1 eV, so beside a steep edge they take in its tail.", "The rest of the states lies in shells that aren't named, such as most elements' outer s, or in no orbital, as between the atoms. Most metals' empty p shells aren't projected on, so their neighbours' counts and shares take in part of that weight.", "These states are calculated without spin–orbit coupling, which would split Sn 5p and Ta 5d.", "The remaining notes are on the crystal's structure and ground state.", "r²SCAN puts grey tin, the reference for Sn, about 0.1 eV per atom too far below white tin, the metal (against the real difference in Mehl et al., arXiv:2010.07168). So a metal's formation energy can be about 0.1 eV too high for each Sn atom, as our fit to measured intermetallics also finds, with a wide scatter. That changes its energy above the hull only where elemental Sn is a competing phase."], "values": {"filled_shells": {"Ta 5d": {"electrons_per_atom": 4.0, "centre_eV": -3.89, "lower_mark_eV": null, "upper_mark_eV": -0.8}, "Sn 5s": {"electrons_per_atom": 1.4, "centre_eV": -8.31, "lower_mark_eV": -10.8, "upper_mark_eV": -4.0}, "Sn 5p": {"electrons_per_atom": 2.8, "centre_eV": -3.95, "lower_mark_eV": -8.3, "upper_mark_eV": -1.3}, "C 2p": {"electrons_per_atom": 3.3, "centre_eV": -5.31, "lower_mark_eV": -7.1, "upper_mark_eV": -3.5}, "As 4s": {"electrons_per_atom": 1.5, "centre_eV": -12.34, "lower_mark_eV": -13.8, "upper_mark_eV": -8.7}, "As 4p": {"electrons_per_atom": 3.7, "centre_eV": -4.41, "lower_mark_eV": -7.2, "upper_mark_eV": -1.8}}, "states_at_the_fermi_level_per_eV_per_atom": 0.38, "mean_states_per_eV_per_atom_in_ranges_from_the_fermi_level": {"−1.5 to 0 eV": 0.32, "−0.3 to 0 eV": 0.36, "0 to 0.3 eV": 0.39, "0 to 1.5 eV": 0.44}, "shares_at_the_fermi_level_percent": {"Ta 5d": 75, "Sn 5p": 8, "C 2p": 6, "As 4p": 5, "Sn 5s": 1, "As 4s": 1, "the rest": 4}, "states_at_the_fermi_level_per_eV_per_atom_of_its_element": {"Ta 5d": 0.57, "Sn 5s": 0.036, "Sn 5p": 0.25, "C 2p": 0.092, "As 4s": 0.016, "As 4p": 0.14}}, "structure": {"cell": {"a": 3.303, "c": 12.673}, "sites": [["Ta", "2g", 0, 0, 0.355], ["Ta", "2h", "1/3", "2/3", 0.1792], ["Sn", "1a", 0, 0, 0], ["C", "2i", "2/3", "1/3", 0.2646], ["As", "1d", "1/3", "2/3", 0.5]], "relaxed_in": "r²SCAN", "starting_structure": "a calculated one from the Open Quantum Materials Database"}, "ground_state": {"method": "r²SCAN", "program": "our DFT code", "energy_above_hull_meV_per_atom": 80, "magnetic_order": "none"}, "notes_on_the_results": {"notes": ["Part of Ta 5d lies far down, among the s bands, which pull its lower mark down to −9.3 eV, so that isn't given as a value.", "Within 1.5 eV of the Fermi level the density of states, per eV and atom and averaged over about 0.1 eV, is highest (0.60) at the upper end of that range. Within 1.5 eV of the Fermi level it is lowest (0.21) at −1.35 eV."]}, "run_times": {"this_property": ["Our DFT code, r²SCAN single point with density of states (8 atoms, 432 k-points, 3,174-point k-mesh for the density of states): 69 s on 4 vCPUs (AMD EPYC)."]}}